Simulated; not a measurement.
{"formula": "Sc2Sb", "space_group": "P4/nmm", "property": "magnetic moments under pressure", "method": {"name": "r²SCAN, from cells of slightly less and more volume with the shape and atoms relaxed, at 0 K", "program": "dft", "known_error": "In our tests of r²SCAN on three strongly magnetic metals, the net moment's fall with pressure was within 12% of the measured one in two of them, but three times too small in YFe₂, and in 29 crystals whose d ln m/d ln V was 1 or more, another meta-GGA found no magnetic order in half, and typically differed by a factor of two in the rest."}, "notes": ["The values leave out spin–orbit coupling.", "The remaining notes are on the crystal's structure and ground state.", "r²SCAN can give a metal moments that are too large, or that the real one lacks, and can choose the wrong order."], "caution": "The crystal's structure or ground state is in some doubt; see the notes after the results.", "values": {"log_moment_slope_with_log_volume": 1.25, "hydrostatic_bulk_modulus_GPa": 76.0}, "structure": {"origin_choice": 2, "cell": {"a": 4.219, "c": 7.834}, "sites": [["Sc", "2a", 0.75, 0.25, 0], ["Sc", "2c", 0.25, 0.25, 0.3446], ["Sb", "2c", 0.25, 0.25, 0.7199]], "relaxed_in": "r²SCAN", "starting_structure": "a measured one from the Crystallography Open Database"}, "ground_state": {"method": "r²SCAN", "program": "dft", "energy_above_hull_meV_per_atom": 0, "magnetic_order": "ferromagnetic", "kind_of_order_is_decided_in_this_method": false}, "notes_on_the_results": {"notes": ["With 2% less and more volume (steps of 0.02 in ln V), and the shape and atoms relaxed, in the same magnetic order, the pressure changes by +1.58 and −1.46 GPa, which is a bulk modulus of 76.0 GPa. Each 1% of volume changes a by 0.37% and c by 0.26%.", "The integral of the spin density's size, which is 0.16 μB per atom, changes by −2.47% when squeezed and by +2.55% when stretched, so d ln m/d ln V is 1.25. The net moment changes by −0.010 and +0.010 μB per formula unit.", "The remaining notes are on the crystal's structure and ground state.", "The magnetic order is undecided, since the lowest states are too close to rank with confidence."]}, "run_times": {"this_property": ["r²SCAN relaxation in a fixed cell, 5 runs (6 atoms, 648 k-points, spin-polarised): from 9 s (1 step) to 15 s (3 steps) on 16 vCPUs (AMD EPYC), summing to 61 s."]}}